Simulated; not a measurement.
{"formula": "InVO2", "space_group": "C2/m", "property": "relaxed structure and formation energy", "method": {"name": "r²SCAN+U (U = 1 eV on V)", "program": "dft", "known_error": "On oxides and halides with a U in our tests, it missed measured formation enthalpies by 0.03 eV per atom and volumes by 1% on average. Its competing phases and elements may have used one too. Put on one zero, their energies agreed within 0.13 meV per atom in nine of ten, but about one magnetic run in fifty ended in another state."}, "notes": ["A learned potential took the relaxation's first steps, and DFT finished it. No distortion of lower symmetry was looked for, except any that an order of spins or orbitals brings, so the crystal may be unstable against one.", "The hull is built from a list of measured and predicted phases of these elements, in the same method. Most of those were relaxed by a learned potential and then loosely by DFT, which in a few left the potential's cell as it was.", "The energies of the metals with a U, and of O₂, F₂ and Cl₂, each have a shift that is fitted to measured formation enthalpies.", "The states at the Fermi level are averaged over about 0.1 eV.", "The formation energy is relative to tetragonal In, V's fitted energy and O₂'s fitted energy.", "r²SCAN+U can choose the wrong magnetic order, or give one to a crystal that really has none.", "With a U, an order of the d orbitals can distort a crystal far more than it really does."], "caution": "Some of these results are doubtful; see the notes after them.", "values": {"formation_energy_eV_per_atom": -1.932, "energy_above_hull_meV_per_atom": 47, "band_gap_eV": 0.0, "states_at_fermi_level_per_eV_per_atom": 0.06, "unenhanced_sommerfeld_coefficient_mJ_per_K2_per_mol_of_atoms": 0.13, "density_g_per_cm3": 6.32, "volume_Å3_per_atom": 12.99, "magnetic_order": "antiferromagnetic", "kind_of_order_is_decided_in_this_method": false, "net_moment_μB_per_formula_unit": 0.0, "dimensions_of_bonding": 3, "is_polar": false, "nearest_neighbours_Å": {"V–O": 2.01, "In–O": 2.25}, "neighbours": {"In": "2 O at 2.25 Å (180° apart) and 6 In (2 at 2.99 and 4 at 3.03 Å)", "V": "6 O (4 at 2.01 and 2 at 2.07 Å) [VO₆ octahedron, angles 84 to 96°]", "O": "3 V (2 at 2.01 and 1 at 2.07 Å) and 1 In at 2.25 Å"}, "shortest_distances_of_other_pairs_Å": {"V–V": 2.99, "In–V": 3.7}, "lowest_mixture_of_other_formulas": [{"formula": "V2O3", "space_group": "C2/c", "share_of_atoms": 0.625, "formation_energy_eV_per_atom": -2.517, "structure_is_from": "the Materials Project"}, {"formula": "InO", "space_group": "I4/mmm", "share_of_atoms": 0.25, "formation_energy_eV_per_atom": -1.621, "structure_is_from": "Alexandria"}, {"formula": "In", "share_of_atoms": 0.125}], "energy_above_that_mixture_meV_per_atom": 47}, "structure": {"cell": {"a": 5.282, "b": 2.987, "c": 6.779, "beta": 103.67}, "sites": [["In", "2a", 0, 0, 0], ["V", "2d", 0, 0.5, 0.5], ["O", "4i", 0.1122, 0, 0.3421]], "relaxed_in": "r²SCAN+U (U = 1 eV on V)", "before_relaxation": {"source": "a calculated one from the Alexandria database", "space_group": "R-3m", "cell": {"a": 3.087, "c": 20.091}, "sites": [["In", "3a", 0, 0, 0], ["V", "3b", 0, 0, 0.5], ["O", "6c", 0, 0, 0.1143]]}}, "notes_on_the_results": {"notes": ["The crystal's relaxation began in space group R-3m with 4 atoms in the primitive cell, and didn't keep that symmetry.", "No other structure of this formula was found to lie lower.", "The magnetic order is undecided, since the states that were compared may fill their orbitals differently.", "Against the structure on which the magnetic orders were first compared, the lowest one's relaxation strains the crystal by up to 1.8%.", "Occupations of the d shells' natural orbitals, out of 1 for each spin, with U = 1 eV on V: V, majority 0.97, 0.96, 0.28, 0.23, 0.15 and minority 0.24, 0.21, 0.10, 0.08, 0.07.", "The electrons with a U may settle in several states, and this is the lowest that a search found in this cell. The orbitals with a U have less symmetry than the starting structure, and the atoms were free to follow.", "It has no gap, as the valence and conduction bands overlap, by at least 0.54 eV.", "The crystal comes out as a metal with its U, which suits insulators: a U favours moments, and an order of charges or orbitals that would open a gap can be missed."]}, "run_times": {"relaxation_and_ground_state": ["The learned potential PET-OMat, first guess at the structure, which DFT may not use (4 atoms): 8 s on 4 vCPUs (Intel Xeon).", "r²SCAN+U single point, 13 runs: from 4 s (4 atoms, 200 k-points, spin-polarised) to 9 s (4 atoms, 192 k-points, spin-polarised) on 4 vCPUs (AMD EPYC), summing to 91 s.", "r²SCAN+U single point, 9 runs (spin-polarised): from 7 s (8 atoms, 392 k-points, light settings) to 28 s (16 atoms, 400 k-points, light settings) on 16 vCPUs (AMD EPYC), summing to 1.8 min.", "r²SCAN+U search for the lowest filling of the orbitals, 3 runs (spin-polarised, light settings): from 6 s (8 atoms, 30 k-points) to 30 s (4 atoms, 50 k-points) on 4 vCPUs (AMD EPYC), summing to 44 s.", "r²SCAN+U relaxation (4 atoms, 722 k-points, spin-polarised, 5 steps): 15 s on 4 vCPUs (AMD EPYC).", "r²SCAN+U relaxation, 4 runs (spin-polarised): from 13 s (8 atoms, 200 k-points, 8 steps) to 21 s (4 atoms, 720 k-points, 10 steps) on 16 vCPUs (AMD EPYC), summing to 70 s.", "r²SCAN+U single point with band energies, 2 runs (8 atoms, 864 k-points, spin-polarised): 9 s (bands at 13 k-points) and 21 s (bands at 577 k-points) on 16 vCPUs (AMD EPYC).", "Together these used 67 vCPU-minutes."]}}